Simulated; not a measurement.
{"formula": "C18H11BF2N2O2", "space_group": "P2_1", "property": "spin–orbit splittings at the band edges", "method": {"name": "r²SCAN with spin–orbit coupling", "program": "dft", "known_error": "In our tests on 11 semiconductors with no atom heavier than tellurium, r²SCAN's split-off energies were typically 5% under the measured ones (in Carrier and Wei, arXiv:cond-mat/0403409), while its gaps are usually too narrow, and its spin splittings have had only one test against measurement (Sakano et al., arXiv:1205.3005)."}, "notes": ["The bands, and so the gap, were made self-consistent with spin–orbit coupling, with no atom moved.", "Coordinates of k are in the reciprocal axes of the conventional cell."], "caution": "The crystal's structure or ground state is in some doubt; see the notes after the results.", "structure": {"cell": {"a": 7.337, "b": 9.749, "c": 9.728, "beta": 94.12}, "sites": [["C", "2a", 0.0148, 0, 0.3982], ["C", "2a", 0.0458, 0.223, 0.3504], ["C", "2a", 0.0849, 0.6645, 0.7448], ["C", "2a", 0.1095, 0.1193, 0.4396], ["C", "2a", 0.1138, 0.9939, 0.8529], ["C", "2a", 0.1612, 0.8641, 0.9025], ["C", "2a", 0.1631, 0.0869, 0.9596], ["C", "2a", 0.1709, 0.7232, 0.8641], ["C", "2a", 0.2416, 0.0138, 0.0717], ["C", "2a", 0.2685, 0.6553, 0.9748], ["C", "2a", 0.2925, 0.5186, 0.0064], ["C", "2a", 0.3281, 0.7565, 0.0865], ["C", "2a", 0.3378, 0.5865, 0.2508], ["C", "2a", 0.3536, 0.4861, 0.1477], ["C", "2a", 0.38, 0.5541, 0.3884], ["C", "2a", 0.4162, 0.3553, 0.1863], ["C", "2a", 0.4477, 0.4244, 0.4236], ["C", "2a", 0.4671, 0.3252, 0.3225], ["H", "2a", 0.0232, 0.8979, 0.4409], ["H", "2a", 0.0546, 0.0198, 0.7516], ["H", "2a", 0.0938, 0.3274, 0.3479], ["H", "2a", 0.1446, 0.1965, 0.9558], ["H", "2a", 0.2121, 0.1281, 0.5243], ["H", "2a", 0.2953, 0.0475, 0.172], ["H", "2a", 0.3612, 0.6314, 0.4661], ["H", "2a", 0.4232, 0.2774, 0.1075], ["H", "2a", 0.4766, 0.7715, 0.0984], ["H", "2a", 0.4839, 0.4014, 0.531], ["H", "2a", 0.4827, 0.7236, 0.6507], ["B", "2a", 0.2546, 0.4301, 0.7695], ["O", "2a", 0.2569, 0.4158, 0.9223], ["O", "2a", 0.2733, 0.715, 0.2185], ["N", "2a", 0.1016, 0.5266, 0.712], ["N", "2a", 0.2389, 0.8795, 0.0363], ["F", "2a", 0.2286, 0.3007, 0.7152], ["F", "2a", 0.4232, 0.485, 0.7383]], "relaxed_in": "r²SCAN+rVV10", "starting_structure": "a measured one from the Crystallography Open Database"}, "values": {"r²SCAN_gap_without_the_coupling_eV": 1.85, "r²SCAN_gap_with_the_coupling_eV": 1.85, "valence_top_at": "zone-boundary point k = (0, 0, 0.5)", "conduction_bottom_at": "near k = (0.23, 0, −0.27)", "valence_spin_splitting_meV": 0, "valence_spin_splitting_coefficient_α_eV_Å": "under 0.05", "conduction_spin_splitting_meV": 0}, "ground_state": {"method": "r²SCAN+rVV10", "program": "dft", "energy_above_hull_meV_per_atom": 261, "magnetic_order": "none"}, "notes_on_the_results": {"notes": ["Without the coupling, neither edge is a threefold level that lies clear of the other bands, so no split-off energy is given.", "Spins at the valence edge: the band's two branches lie within 1 meV of each other. Near the zone-boundary point k = (0, 0, 0.5) they have no splitting that is linear in k, or one with a coefficient under 0.05 eV Å.", "Spins at the conduction edge: the band's two branches lie within 1 meV of each other. The edge is a valley away from the k-points at which time reversal makes them meet, so it has no linear coefficient.", "The remaining notes are on the crystal's structure and ground state.", "In our tests on crystals of molecules, so narrow a gap in r²SCAN+rVV10 was typically 25 to 40% narrower than HSE06's, which may itself be too narrow."]}, "run_times": {"this_property": ["r²SCAN single point, 2 runs (72 atoms): 19 s (16 k-points) and 49 s (60 k-points) on 16 vCPUs (Intel Xeon).", "r²SCAN single point with band energies, 3 runs (72 atoms, 16 k-points): from 27 s (bands at 10 k-points) to 65 s (bands at 68 k-points) on 16 vCPUs (Intel Xeon), summing to 2.1 min.", "r²SCAN+SOC single point with band energies (72 atoms, 16 k-points, with a search for the band edges over many further k-points): 3.8 min on 16 vCPUs (Intel Xeon).", "Together these used 1.9 vCPU-hours."]}}